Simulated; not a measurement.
{"formula": "Ti2Se3", "space_group": "R-3", "property": "relaxed structure and formation energy", "method": {"name": "r²SCAN", "program": "dft", "known_error": "On compounds other than oxides and halides in our tests, it missed measured formation enthalpies by 0.06 eV per atom and volumes by 1.6% on average. Its competing phases and elements may have used any of our builds. Put on one zero, their energies agreed within 0.13 meV per atom in nine of ten, but about one magnetic run in fifty ended in another state."}, "notes": ["A learned potential took the relaxation's first steps, and DFT finished it. No distortion of lower symmetry was looked for, except any that an order of spins or orbitals brings, so the crystal may be unstable against one.", "The hull is built from a list of measured and predicted phases of these elements, in the same method. Most of those were relaxed by a learned potential and then loosely by DFT, which in a few left the potential's cell as it was.", "In our tests the cohesive energies of 22 transition metals missed by 0.4 eV per atom on average, and a compound carries its elements' errors in proportion.", "The states at the Fermi level are averaged over about 0.1 eV.", "A label such as Ti1 counts that element's sites, in the structure's order.", "The formation energy is relative to ω-Ti (lower in r²SCAN than its usual form) and trigonal Se.", "Without a U, r²SCAN can turn an insulating sulfide or selenide with moments into a metal, as r²SCAN did GaV₄S₈ in our tests, though most such metals had no gap in HSE06 either.", "r²SCAN can give a metal moments that are too large, or that the real one lacks, and can choose the wrong order."], "caution": "Some of these results are doubtful; see the notes after them.", "values": {"formation_energy_eV_per_atom": -1.355, "energy_above_hull_meV_per_atom": 3, "cohesive_energy_eV_per_atom": 4.75, "band_gap_eV": 0.0, "states_at_fermi_level_per_eV_per_atom": 0.51, "unenhanced_sommerfeld_coefficient_mJ_per_K2_per_mol_of_atoms": 1.21, "density_g_per_cm3": 5.38, "volume_Å3_per_atom": 20.53, "magnetic_order": "ferromagnetic", "kind_of_order_is_decided_in_this_method": false, "net_moment_μB_per_formula_unit": 0.81, "dimensions_of_bonding": 3, "is_polar": false, "nearest_neighbours_Å": {"Ti–Se": 2.57}, "neighbours": {"Ti1": "6 Se at 2.58 Å and 2 Ti at 2.92 Å [TiSe₆ octahedron]", "Ti2": "6 Se at 2.58 Å [TiSe₆ octahedron]", "Ti3": "6 Se (3 at 2.57 and 3 at 2.62 Å) and 1 Ti at 2.92 Å [TiSe₆ octahedron]", "Se": "4 Ti (1 at 2.57, 2 at 2.58 and 1 at 2.62 Å)"}, "lowest_mixture_of_other_formulas": [{"formula": "Ti5Se8", "space_group": "C2/m", "share_of_atoms": 0.65, "formation_energy_eV_per_atom": -1.353, "structure_is_by_analogy": true}, {"formula": "Ti3Se4", "space_group": "P6_3/m", "share_of_atoms": 0.35, "formation_energy_eV_per_atom": -1.366, "structure_is_from": "the Materials Project"}], "energy_above_that_mixture_meV_per_atom": 3}, "structure": {"cell": {"a": 6.298, "c": 17.931}, "sites": [["Ti", "3a", 0, 0, 0], ["Ti", "3b", 0, 0, 0.5], ["Ti", "6c", 0, 0, 0.163], ["Se", "18f", 0.0007, 0.3375, 0.9181]], "relaxed_in": "r²SCAN", "before_relaxation": {"source": "a calculated one from the Alexandria database", "space_group": "R-3", "cell": {"a": 6.237, "c": 18.145}, "sites": [["Ti", "3a", 0, 0, 0], ["Ti", "3b", 0, 0, 0.5], ["Ti", "6c", 0, 0, 0.1631], ["Se", "18f", 0.0001, 0.3402, 0.9191]]}}, "notes_on_the_results": {"notes": ["Through its 6 Se, Ti1 shares faces with 2 Ti, and corners with 12 Ti (Ti–Se–Ti 131 to 132°). Through its 6 Se, Ti2 shares edges with 6 Ti, and corners with 6 Ti (Ti–Se–Ti 131°). Through its 6 Se, Ti3 shares a face with 1 Ti, edges with 6 Ti, and corners with 3 Ti (Ti–Se–Ti 132°).", "Another structure of this formula, one from OQMD in space group P2_1/m, lies 4 meV per atom below the crystal, which counts as a tie, and its volume is about 2% larger.", "The relaxed crystal is itself among the listed phases, one built by analogy with a form of Ti₂Te₃.", "The magnetic order is undecided, since the lowest states are too close to rank with confidence."]}, "run_times": {"relaxation_and_ground_state": ["The learned potential PET-MAD, first guess at the structure, which DFT may not use (10 atoms): 10 s on 4 vCPUs (Intel Xeon).", "r²SCAN single point, 3 runs (10 atoms): from 10 s (4×4×4 k-mesh, spin-polarised) to 11 s (98 k-points, spin-polarised, light settings) on 4 vCPUs (AMD EPYC), summing to 32 s.", "r²SCAN single point, 13 runs (spin-polarised): from 9 s (10 atoms, 98 k-points, light settings) to 89 s (20 atoms, 256 k-points) on 16 vCPUs (AMD EPYC), summing to 5.9 min.", "r²SCAN relaxation, 4 runs (spin-polarised): from 13 s (10 atoms, 6×6×6 k-mesh, 4 steps) to 96 s (20 atoms, 108 k-points, 6 steps) on 16 vCPUs (AMD EPYC), summing to 2.8 min.", "r²SCAN single point with band energies (10 atoms, 8×8×8 k-mesh, bands at 246 k-points, spin-polarised): 26 s on 16 vCPUs (AMD EPYC).", "Together these used 2.5 vCPU-hours."]}}